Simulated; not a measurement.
{"formula": "Li3TlTiS4", "space_group": "P-43m", "property": "orbital make-up of the electronic states", "method": {"name": "r²SCAN+rVV10, with Löwdin's projections of the states", "program": "our DFT code", "known_error": "In our tests on 61 crystals, our DFT code and VASP agreed within 0.05 eV on a centre and 1 point on a share nine times in ten, but another choice of orbitals often changes a share by 10 to 60% of itself, and typically moves a centre by 0.1 eV, or by 0.3 for an early metal's d and 0.7 for a metal's p."}, "notes": ["Our DFT code projects the states on free atoms' orbitals, made orthogonal by Löwdin's method, and our own script averages over energy, so counts and shares are approximate.", "A shell's centre is the mean energy of the middle 80% of its filled states, over all its element's atoms, and its marks are the means around their 10% and 90% points. Its count includes its share of the bonds, so a formally empty shell has one too.", "Energies are from the valence-band top, and states are counted down to −17 eV. A shell may have gaps between its marks, so its centre is a mean and needn't be a level. Weight in a distant band can pull a mark far out, and the centre too.", "The shares of the highest filled and the lowest empty state are means over any states that are degenerate with them. Those within 0.3 eV can differ, since a flatter band nearby can outweigh that state.", "The rest of the states lies in shells that aren't named, such as most elements' outer s, or in no orbital, as between the atoms. Most metals' empty p shells aren't projected on, so their neighbours' counts and shares take in part of that weight.", "These states are calculated without spin–orbit coupling, which would split Tl 6p.", "The remaining notes are on the crystal's structure and ground state.", "The gap in r²SCAN+rVV10 is typically 20 to 30% too narrow, by our tests."], "values": {"filled_shells": {"Tl 6s": {"electrons_per_atom": 1.9, "centre_eV": -3.26, "lower_mark_eV": -4.5, "upper_mark_eV": -0.1}, "Tl 6p": {"electrons_per_atom": 0.8, "centre_eV": null, "lower_mark_eV": null, "upper_mark_eV": -1.3}, "Ti 3d": {"electrons_per_atom": 2.8, "centre_eV": null, "lower_mark_eV": null, "upper_mark_eV": -0.4}, "S 3p": {"electrons_per_atom": 4.9, "centre_eV": -1.28, "lower_mark_eV": -2.3, "upper_mark_eV": -0.2}}, "shares_within_0.3_eV_of_the_valence_band_top_percent": {"S 3p": 71, "Tl 6s": 15, "Ti 3d": 9, "the rest": 5}, "shares_within_0.3_eV_of_the_conduction_band_bottom_percent": {"Ti 3d": 64, "Tl 6p": 13, "S 3p": 11, "the rest": 11}, "shares_of_the_highest_filled_state_percent": {"S 3p": 48, "Tl 6s": 26, "Ti 3d": 20, "the rest": 6}, "shares_of_the_lowest_empty_state_percent": {"Ti 3d": 59, "Tl 6p": 18, "S 3p": 8, "the rest": 15}}, "structure": {"cell": {"a": 6.075}, "sites": [["Li", "3c", 0, 0.5, 0.5], ["Tl", "1a", 0, 0, 0], ["Ti", "1b", 0.5, 0.5, 0.5], ["S", "4e", 0.2869, 0.2869, 0.2869]], "relaxed_in": "r²SCAN+rVV10", "starting_structure": "a calculated one, made by putting other elements into a structure from the Materials Project or the Crystallography Open Database and relaxing it with the learned potential PET-OMat"}, "ground_state": {"method": "r²SCAN+rVV10", "program": "our DFT code", "energy_above_hull_meV_per_atom": 75, "magnetic_order": "none"}, "notes_on_the_results": {"notes": ["Part of Tl 6p lies far down, among the s bands, which pull its lower mark down to −11.1 eV, and can pull its centre too, which comes out at −3.32 eV, so neither is given as a value.", "Part of Ti 3d lies far down, among the s bands, which pull its lower mark down to −5.6 eV, and can pull its centre too, which comes out at −1.60 eV, so neither is given as a value."]}, "run_times": {"this_property": ["Our DFT code, r²SCAN+rVV10 single point with density of states (9 atoms, 4×4×4 k-mesh, 9×9×9 k-mesh for the density of states): 6 s on 16 vCPUs (AMD EPYC)."]}}